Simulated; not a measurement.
{"formula": "ZnGe2Br6", "space_group": "C2/c", "property": "refractive index and optical absorption", "method": {"name": "r²SCAN+rVV10 by independent particles, moved to HSE06's gap, without excitons, local fields, phonons or spin–orbit coupling", "program": "dft", "known_error": "In our tests on 54 crystals with direct gaps over 1.2 eV, it missed the refractive index measured below the gap by 3% on average, while Abbe numbers were about a quarter too high, and absorption near the edge was often only half the measured."}, "notes": ["Local fields would lower the index and the absorption most for light polarised perpendicular to its chains.", "The onsets share the error of HSE06's gap. In our tests on 31 oxides and halides of Zn, Cd, Ga, In, Ge, Sn or Sb, HSE06's gap was nearly always narrower than the measured one, by 0.55 eV on average.", "If this is a halide perovskite, its gap with the coupling is far too narrow: in our tests by 0.5 eV with germanium, and in static cubic cells by 1.1 to 2.1 with tin and 1.5 with lead.", "Coordinates of k are in the reciprocal axes of the conventional cell.", "The remaining notes are on the crystal's structure and ground state.", "The gap of a halide in r²SCAN+rVV10 is typically 25 to 35% too narrow, by our tests."], "structure": {"cell": {"a": 12.418, "b": 17.17, "c": 5.78, "beta": 118.98}, "sites": [["Zn", "4e", 0, 0.1814, 0.25], ["Ge", "8f", 0.1457, 0.4025, 0.1716], ["Br", "8f", 0.1159, 0.0925, 0.6172], ["Br", "8f", 0.1319, 0.2518, 0.1265], ["Br", "8f", 0.1439, 0.4111, 0.6031]], "relaxed_in": "r²SCAN+rVV10", "starting_structure": "a calculated one from the Alexandria database"}, "values": {"refractive_index_at_long_wavelengths": 2.2, "electronic_permittivity": 4.83, "refractive_index_at_589_nm": 2.33, "refractive_index_at_589_nm_by_polarisation": {"along b": 2.27, "at 46° from a": 2.29, "at 17° from c": 2.44}, "birefringence_at_long_wavelengths": 0.101, "birefringence_at_589_nm": 0.165, "abbe_number": 11, "onset_of_direct_absorption_at_1_per_μm_eV": 2.97, "onset_above_band_gap_eV": 0.03, "onset_of_direct_absorption_at_10_per_μm_eV": 3.23, "direct_absorption_at_589_nm_per_μm": 0, "efficiency_of_an_ideal_solar_cell_0.5_μm_thick_by_direct_absorption_percent": 4.8}, "ground_state": {"method": "r²SCAN+rVV10", "program": "dft", "energy_above_hull_meV_per_atom": 26, "magnetic_order": "none"}, "notes_on_the_results": {"notes": ["Every transition is moved up by 0.49 eV, which makes the least direct gap 2.95 eV, as in HSE06. That is also its band gap, to within 0.02 eV.", "The transition across r²SCAN+rVV10's least direct gap, at a point near k = (0.57, 0, −0.52), is allowed: its Kane energy 2|p|²/m is 1.11 eV, as a mean over polarisations.", "Some polarisation reaches 1 per μm at 2.95 eV, and at 3.65 eV all of them do, a spread of 0.70 eV. The first polarisation lies at 11° from c and the last along b, 90° apart.", "Up to 10 eV, the mean ε₂, smoothed by 0.1 eV, has a peak of 7.3 at 5.4 eV.", "Sunlight (AM1.5G) offers 2.2 mA/cm² above the band gap of 2.94 eV, of which a film 500 nm thick on a mirror, with no reflection at its front, absorbs 2.0. With only the radiative loss of a perfect absorber with that gap, a film's efficiency would be 4.8%."]}, "run_times": {"this_property": ["HSE06 single point with band energies (18 atoms, 24 k-points, bands at 5 k-points): 31 s on 32 vCPUs (Intel Xeon).", "r²SCAN+rVV10 single point with independent-particle optics (18 atoms, 45 k-points, 177 bands, k·p interpolation between the k-points): 37 s on 16 vCPUs (Intel Xeon).", "r²SCAN+rVV10 single point with independent-particle optics (18 atoms, 45 k-points, 1 k-point for the optics, 34 empty bands): 24 s on 16 vCPUs (Intel Xeon).", "Together these used 33 vCPU-minutes."]}}